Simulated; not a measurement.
{"material": "amorphous Ti₅₀La₂₆Si₂₄ oxide", "nominal_atomic_percent": {"La": 9.06, "O": 65.16, "Si": 8.36, "Ti": 17.42}, "how_its_cells_were_made": "The learned potential PET-MAD-S 1.6 cooled 6 melts of about 100 atoms (starting temperature 3500 to 3900 K) at 78 to 85 K/ps, with its pressure corrected to DFT's, to 45% of their starting temperature, and then to 300 K in a few ps. VASP, in r²SCAN+rVV10 without spin, then relaxed each glass's atoms and volume at 0 K. Springs kept the hot anions from pairing. So fast a quench leaves more disorder than a real glass has, and the composition may really crystallise or unmix.", "cells": 6, "density": {"method": "The volume that VASP's r²SCAN+rVV10 gave after the learned potential's quench.", "known_error": "It was 4% from the measured density (root mean square) in 45 oxide glasses and dense films.", "g_per_cm3": 4.3}, "thermal_conductivity": {"method": "Calculated by the harmonic theory of Allen and Feldman, in r²SCAN+rVV10 without spin, by our plane-wave PAW DFT code. That relaxed each cell's atoms again at its volume, to 0.003 eV/Å, and found its force constants by perturbation theory, at 500 eV and Γ. They were interpolated to 4×4×4 wavevectors, with the long-ranged forces of the Born charges. A mode's diffusivity sums its couplings to the others by the heat flux, and we gave that sum's delta function a Gaussian's standard deviation of 1.1 to 1.2 meV, which is four spacings of the lower half of the modes. The modes have Bose–Einstein statistics, and the structure is frozen at every temperature. Anharmonicity, the long free paths of sound waves, any electrons' heat and a film's interfaces are left out.", "known_error": "It usually reads low, and it failed its check on films. For about 55 bulk oxide glasses at room temperature, it gave a median 0.8 of the measured value, and 0.65 to 1.1 for eight in ten. About a quarter of those were measured as diffusivities, which we multiplied by our own heat capacities. For 19 oxide and nitride films the median was 0.8 too, but that range was 0.5 to 1.6, and it predicted the changes between one laboratory's films no better than assuming none. In–Zn and In–Ga–Zn oxides read 0.45 to 0.75, and no oxide of Hf or Zr could be checked. Other temperatures are nearly unchecked, and the cold values can be much lower still, as Si₃N₄'s was at 100 K.", "numerical_tests": "In tests on three to fourteen oxide cells each, other k-points, a higher cutoff or HSE06 moved the value at 300 K by under 2%. Twice the atoms moved Al₂O₃'s by 2%, and SiO₂'s by −1 ± 8%. VASP's force constants, with our own sum, agreed within 3% in two cells.", "cautions": ["Some of these results are doubtful; see the notes after them."], "at_300_k_w_per_m_k": 0.834, "its_standard_error_over_the_cells": 0.01, "by_cell_at_300_k_w_per_m_k": {"1": 0.804, "2": 0.86, "3": 0.88, "4": 0.787, "5": 0.838, "6": 0.837}, "thermal_diffusivity_at_300_k_mm2_per_s": 0.366, "by_temperature_w_per_m_k": {"100 K": 0.407, "150 K": 0.57, "200 K": 0.688, "250 K": 0.773, "300 K": 0.834, "400 K": 0.915, "500 K": 0.961, "600 K": 0.99}, "notes_on_the_results": {"cautions": ["In cells 2 and 3, some interpolated modes away from Γ are imaginary, and are left out."]}}, "minimum_thermal_conductivity": {"method": "Cahill and Pohl's formula, for comparison, with the speeds of sound from Voigt's averages of VASP's r²SCAN+rVV10 elastic constants. For those a learned potential proposed how the ions follow a strain.", "known_error": "For about 75 oxides and nitrides, the value at 300 K was a median 1.0 times the measured one, and 0.7 to 1.6 for eight in ten. Such cells' Young's moduli average about a fifth under the measured ones, so the speeds are probably a tenth low.", "longitudinal_and_transverse_speeds_km_per_s": [5.5, 2.92], "at_300_k_w_per_m_k": 1.0, "at_high_temperature_w_per_m_k": 1.1}, "thermodynamics": {"method": "Our harmonic sums over the same r²SCAN+rVV10 modes of our DFT code, at constant volume.", "known_error": "They weren't checked against measurements. They leave out anharmonicity, expansion, the glass transition and the configurational entropy.", "heat_capacity_j_per_g_k": {"100 K": 0.213, "150 K": 0.325, "200 K": 0.412, "250 K": 0.479, "300 K": 0.531, "400 K": 0.6, "500 K": 0.643, "600 K": 0.669}, "vibrational_entropy_at_300_k_j_per_k_and_mole_of_atoms": 18.4, "zero_point_energy_mev_per_atom": 77.2}, "vibrations": {"method": "Our sums over the same harmonic r²SCAN+rVV10 modes and Allen–Feldman diffusivities of our DFT code, with the cells pooled. A participation ratio is 1 where all atoms share a mode's energy equally.", "known_error": "They weren't checked against measurements. In four cells of various glasses, VASP's wavenumbers agreed within about 5 cm⁻¹ (root mean square). So small a cell describes the lowest band poorly, and overstates a localised mode's participation ratio.", "columns": ["per cent of the modes", "their mean diffusivity in mm²/s", "per cent of the conductivity at 300 K", "their mean participation ratio at Γ", "per cent of the infrared intensity at Γ, by the Born charges of every cell"], "by_wavenumber_per_cm": {"0 to 100": [8.0, 0.607, 18.5, 0.17, 1.2], "100 to 200": [16.5, 0.425, 25.7, 0.39, 5.6], "200 to 300": [16.6, 0.353, 19.9, 0.45, 9.9], "300 to 400": [14.7, 0.319, 14.3, 0.42, 14.9], "400 to 500": [12.4, 0.284, 9.3, 0.38, 14.6], "500 to 600": [8.9, 0.285, 5.6, 0.33, 12.4], "600 to 700": [6.1, 0.286, 3.1, 0.24, 11.9], "700 to 800": [4.6, 0.244, 1.6, 0.18, 8.2], "800 to 900": [4.9, 0.179, 1.0, 0.13, 8.9], "900 to 1000": [4.9, 0.165, 0.7, 0.12, 7.5], "1000 to 1100": [2.3, 0.176, 0.3, 0.07, 4.7], "1100 to 1200": [0.1, 0.037, 0.0, 0.02, 0.3]}}, "dielectric_response": {"method": "Perturbation theory in r²SCAN+rVV10 by our DFT code, on a shifted 2×2×2 mesh, with the ions' part from the harmonic modes at Γ. One soft mode can dominate that part in a cell, so these are medians over every cell.", "known_error": "These weren't themselves checked against measurements. In 356 oxide cells both constants were a median 2% above those of a method in VASP, whose static constant erred by about 25% against measured oxides. That one was 1.6 to 1.8 times too high for five of nine films with much La or Zr, and only 0.4 to 0.6 of the four highest measured constants, those of Nb₂O₅, SrTa₂O₆, LaLuO₃ and a bismuth borate.", "electronic_dielectric_constant": 4.14, "static_dielectric_constant": 18.3, "mean_born_charges_e": {"La": 4.31, "O": -2.31, "Si": 3.6, "Ti": 4.64}}, "run_times": ["r²SCAN+rVV10 relaxation, perturbation theory with a field and Allen–Feldman sums in our DFT code, 6 runs (98 to 103 atoms): 488 to 753 s each on 16 vCPUs (AMD EPYC, Intel Xeon)."]}